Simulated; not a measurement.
{"formula": "La2Rh3AgSn4", "space_group": "P-4m2", "property": "Mössbauer parameters", "of": {"nucleus": "119Sn"}, "method": {"name": "r²SCAN", "program": "dft", "known_error": "In our tests its isomer shifts missed 27 measured ones by 0.12 mm/s on average, and its splittings were typically a quarter off, and too large for tin(II)."}, "notes": ["The parameters are for atoms at rest. Velocities are for the γ ray of 23.87 keV. The splitting has the sign of eQVzz, for the excited level's tabulated quadrupole moment Q of −132 mb (Stone, IAEA, INDC(NDS)-0833, 2021). A site's number counts its element's sites in the structure's order.", "The isomer shift is against CaSnO₃ or SnO₂, from the density at the nucleus by a straight line that is fitted to the measured shifts of 27 sites. How well it ranks similar crystals hasn't been tested.", "Spin–orbit coupling is left out, which can move the gradients at and beside Sn. In our tests it moved some heavy elements' by next to nothing, and Bi's in Bi₂Se₃ by over half."], "structure": {"cell": {"a": 4.595, "c": 10.652}, "sites": [["La", "2g", 0, 0.5, 0.2521], ["Rh", "1a", 0, 0, 0], ["Rh", "2g", 0, 0.5, 0.6245], ["Ag", "1b", 0.5, 0.5, 0], ["Sn", "1c", 0.5, 0.5, 0.5], ["Sn", "1d", 0, 0, 0.5], ["Sn", "2g", 0, 0.5, 0.8661]], "relaxed_in": "r²SCAN", "starting_structure": "a calculated one from the Alexandria database"}, "values": {"sites": {"Sn1": {"isomer_shift_mm_per_s": 1.65, "quadrupole_splitting_mm_per_s": 0.66, "Vzz_1e21_V_per_m2": -7.91, "asymmetry": 0, "Vzz_axis": "along c"}, "Sn2": {"isomer_shift_mm_per_s": 1.67, "quadrupole_splitting_mm_per_s": 0.71, "Vzz_1e21_V_per_m2": -8.6, "asymmetry": 0, "Vzz_axis": "along c"}, "Sn3": {"isomer_shift_mm_per_s": 1.73, "quadrupole_splitting_mm_per_s": -0.41, "Vzz_1e21_V_per_m2": 4.95, "asymmetry": 0.23, "Vzz_axis": "at right angles to c"}}, "mean_isomer_shift_mm_per_s": 1.69}, "ground_state": {"method": "r²SCAN", "program": "dft", "energy_above_hull_meV_per_atom": 39, "magnetic_order": "none"}, "notes_on_the_results": {"notes": ["By Löwdin's projections, Sn1's valence shell holds 1.33 s and 2.72 p electrons, of which the p orbital along the axis of Vzz holds 1.00 electrons, and the two across it 0.86 each on average; Sn2's valence shell holds 1.33 s and 2.72 p electrons, of which the p orbital along the axis of Vzz holds 1.00 electrons, and the two across it 0.86 each on average; Sn3's valence shell holds 1.40 s and 2.96 p electrons, of which the p orbital along the axis of Vzz holds 1.02 electrons, and the two across it 0.97 each on average. These counts move charge from anions to cations, so they compare only between sites with like neighbours, and to about 0.03 electron. In our tests an imbalance of under 0.2 electron followed the gradient poorly. In a few test crystals an s electron was worth about +3.6 mm/s of shift, and a p electron −0.4."]}, "run_times": {"this_property": ["r²SCAN single point with electric field gradients (10 atoms, 1,690 k-points): 34 s on 16 vCPUs (AMD EPYC).", "r²SCAN single point with electric field gradients (10 atoms, 784 k-points): 60 s on 4 vCPUs (AMD EPYC).", "r²SCAN single point (10 atoms, 384 k-points): 43 s on 4 vCPUs (AMD EPYC).", "Together these used 16 vCPU-minutes."]}}